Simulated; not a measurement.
{"property": "core-level binding energies and their shifts (XPS)", "surface": "amorphous HfO₂ with 6.7 OH per nm²", "species": "BuOH (butanol), adsorbed whole. Its O is bonded to 1 Hf of the surface. It donates 1 hydrogen bond.", "structure_from": "r²SCAN+rVV10 in our DFT code relaxed it, after a search with a learned potential. It's the lowest structure found in which the adsorbate stays whole, and its reactions, which may lead lower, weren't searched for. In that functional it lies at -1.44 eV from the clean slab and the free adsorbate.", "series": ["Core levels after adsorption of water and the alcohols, ROH, on amorphous HfO₂ with 6.7 OH per nm², changing the group R", "Core levels after adsorption of butyl compounds, BuX, on amorphous HfO₂ with 6.7 OH per nm², changing the head group X", "Core levels after adsorption of BuOH on hydroxylated amorphous oxides, changing the oxide"], "slab": "The slab was cut from a glass that the learned potential PET-MAD-S 1.6 quenched from the melt, and that r²SCAN+rVV10 relaxed to zero stress. Its lower part is held, and carries three split water molecules. That potential placed the water, and annealed the slab, and r²SCAN+rVV10 then chose among several forms. Here its cell has 64 O, 28 Hf, 24 H and 4 C in all, on 1.19 nm², which makes 0.84 of the added species per nm². This is one patch of 1.2 nm² of one glass, whose sites differ from each other and from other patches'.", "definition": "A binding energy is the energy that takes one electron out of that atom's core shell, with the other electrons relaxed and the nuclei held, as in the main line of an X-ray photoelectron spectrum (XPS). It counts from the clean face's vacuum level, with the substrate's own lines held where they are on the clean face, as spectra are aligned in practice. A measured spectrum counts from the sample's Fermi level, and so lies several eV lower, so it's the distances between the lines here, the substrate's included, that compare with one. A shift is this line less the other, so that a positive one is a higher binding energy. Its initial-state part is the change in the depth of the shell's Kohn–Sham level without a hole, and its final-state part is the rest, which is negative where the hole is better screened. Satellites, multiplets and vibrations are left out.", "method": "Plane-wave PAW DFT in VASP 6.6.1, in r²SCAN, HSE06 and PBEsol, all on that one structure, with a cutoff of 450 eV, real-space projectors, Gaussian smearing of 0.05 eV, the Γ point, and the Coulomb kernel cut off across the vacuum. The PAW files are O, Hf_sv_GW, H and C. Each energy is the difference of two self-consistent total energies, with and without the hole (ΔSCF). The hole is spherical and has no spin, and the rest of the core is frozen. The runs have no spin. The electron leaves the slab. Our own classical correction turns the thin slab, with a hole in every cell, into a thick solid with one hole. It treats the hole as a charge in a layered dielectric (after Komsa and Pasquarello, Phys. Rev. Lett. 110, 095505, 2013), whose permittivity is the slab's own answer to a field in r²SCAN. With a hole the bands' fillings are held, with few or no empty bands, so VASP's warnings of too few bands and of their order are expected. The energy is minimised until a step gains under 3 meV, or for at most 16 steps (twice, if those still gain over 30), in PBEsol from the ground state's orbitals, and then in each other functional from the last one's. That aims at the state which grows out of the ground state, though where the hole pulls an empty level down, electrons can drift into it. Charges are Bader's, from critic2, and count the hole's own. They're only a rough guide to a shift, since a hole makes its atom's basin swell, and the border between two atoms of one element moves easily. So a species' gain of Bader electrons overstates what the hole draws from the slab, most of all where its atom is bonded to the surface. A bond here is a distance within about 0.4 Å of the sum of two covalent radii.", "scale": "The calculation gives only differences, so each functional is made to match one measured line of each element, which no shift depends on: O 1s at 539.9 eV in H2O gas (as given by Ozaki et al., 2016); C 1s at 290.84 eV in CH4 gas (as given by Wang and Chong, 2025); Hf 4f7/2 at 14.2 eV from the Fermi level in hafnium (as given by the X-Ray Data Booklet), with HSE06 made to match r²SCAN on HfCl4 gas instead. ", "known_errors": "Our lab check was on OH, water and small molecules on oxides, half of them on TiO₂. r²SCAN missed 14 measured shifts between two lines of one element in one sample by 0.30 eV on average, or 11% of their mean size (HSE06 by 0.31 eV and PBEsol by 0.29 eV), and by 1.1 at most, and had the right sign in 14 of the 14 of 0.2 eV or more. It missed 4 distances between lines of unlike elements by 0.34 eV on average, or 0.16% (HSE06 by 0.26 eV and PBEsol by 0.53 eV), and by 0.5 at most. That met our own marks. It had no case like this one, with such a species on this sort of substrate, so these values' errors may be larger. A transition metal's own line in a compound is less sure: r²SCAN missed 6 measured shifts of Ti, Cr, Fe and Co between gases by 0.45 eV on average, or 18% (HSE06 by 0.30 eV). The scale of Hf is set in a metallic crystal, and carries over to other materials less well. On such scales r²SCAN's binding energies of gases were off from measurements by -0.1 to +0.1 eV for Sn, -1.2 to -0.3 eV for Ti, -1.1 to -0.3 eV for Cr, +0.3 to +0.4 eV for Fe and +0.2 to +0.9 eV for Co (at most 0.3%), and no other element was tested. A distance between such a line and another element's has that error too, and shifts between like compounds should be surer. On the molecules by which we chose the PAW files, r²SCAN's shifts differed on average from those of all-electron PySCF, whose whole core relaxes, by 0.03 eV for O (2%; 8 molecules; 0.05 eV in the final-state part alone), 0.05 eV for C (1%; 10 molecules; 0.03 eV in the final-state part alone) and 0.04 eV for Hf (2%; 3 molecules; 0.25 eV in the final-state part alone). In tests on a few insulators and semiconductors, a line moved by 0.03 eV on average and 0.16 at most with the holes twice as far apart, at the same coverage (21 holes, in PBEsol); by 0.03 eV on average and 0.10 at most with a thicker slab (9 holes, in PBEsol); by 0.01 eV on average and 0.08 at most with a finer k-mesh (15 holes, in PBEsol); by 0.03 eV on average and 0.13 at most with a cutoff of 600 eV and exact projectors (9 holes, in r²SCAN). Between our thin slabs of one compound, the distance of the substrate's own lines from each other varies by up to about 0.4 eV (0.7 in SrTiO₃). No shift of a surface species from a free molecule was checked against measurements, and such a one also has the error of the face's vacuum level. The lines are for this coverage, and include the field of the species in the other cells. In three PBEsol tests outside metals, a quarter of the coverage moved a line by 0.14 to 0.37 eV, or 14 to 27% of the species' change to the vacuum level. A line also depends on its structure: bonds 0.02 Å shorter moved one molecule's Hf 4f by 0.22 eV.", "substrate": {"about": "Its own lines are of a hole on one atom near the clean slab's middle, which is only 6 Å under its outermost atoms, moved by their initial-state shifts to the mean of that element's atoms there.", "binding_energy_eV": {"Hf 4f7/2": {"r²SCAN": 20.53, "HSE06": 20.5, "PBEsol": 20.19}, "O 1s": {"r²SCAN": 534.35, "HSE06": 534.35, "PBEsol": 534.51}}, "standard_deviation_of_those_atoms'_levels_in_r²SCAN_eV": {"Hf": 0.2, "O": 0.3}, "electronic_permittivity_in_the_slab's_middle_in_r²SCAN": 4.4, "change_of_the_vacuum_level_from_the_clean_face's_in_r²SCAN_eV": -0.43}, "lines": [{"line": "O 1s", "atom": "O1", "which_is": "O in BuOH, bonded to H and C, and to Hf of the surface", "atoms_like_it_with_itself": 1, "bond_lengths_ang": {"H": [1.0], "C": [1.43], "surface Hf": [2.26]}, "hydrogen_bonds": ["donated to O, 1.67 Å from the H"], "height_over_the_clean_face's_outermost_heavy_atom_ang": -0.9, "binding_energy_eV": {"r²SCAN": 537.5, "HSE06": 537.51, "PBEsol": 537.48}, "shifts": [{"from": "the substrate's own line", "eV": {"r²SCAN": 3.15, "HSE06": 3.16, "PBEsol": 2.97}, "initial-state_part_in_r²SCAN_eV": 1.75, "final-state_part_in_r²SCAN_eV": 1.4}, {"from": "free BuOH's O bonded to H and C", "eV": {"r²SCAN": -1.14, "HSE06": -1.13, "PBEsol": -1.23}, "initial-state_part_in_r²SCAN_eV": 0.67, "final-state_part_in_r²SCAN_eV": -1.81}], "in_r²SCAN": {"bader_charge_without_and_with_the_hole_e": [-1.27, -0.77], "species'_gain_of_bader_electrons_with_the_hole": 0.19, "correction_for_the_hole's_images_already_included_eV": 2.74}}, {"line": "C 1s", "atom": "C2", "which_is": "C in BuOH, bonded to 2 H, O and C", "atoms_like_it_with_itself": 1, "bond_lengths_ang": {"H": [1.09, 1.1], "O": [1.43], "C": [1.52]}, "height_over_the_clean_face's_outermost_heavy_atom_ang": 0.0, "binding_energy_eV": {"r²SCAN": 291.36, "HSE06": 291.43, "PBEsol": 291.27}, "shifts": [{"from": "free BuOH's C bonded to 2 H, O and C", "eV": {"r²SCAN": -0.73, "HSE06": -0.7, "PBEsol": -0.83}, "initial-state_part_in_r²SCAN_eV": 0.48, "final-state_part_in_r²SCAN_eV": -1.21}], "in_r²SCAN": {"bader_charge_without_and_with_the_hole_e": [0.51, -0.58], "species'_gain_of_bader_electrons_with_the_hole": 0.14, "correction_for_the_hole's_images_already_included_eV": 2.85}}, {"line": "C 1s", "atom": "C3", "which_is": "C in BuOH, bonded to 3 H and C", "atoms_like_it_with_itself": 1, "bond_lengths_ang": {"H": [1.09, 1.09, 1.09], "C": [1.52]}, "height_over_the_clean_face's_outermost_heavy_atom_ang": -0.7, "binding_energy_eV": {"r²SCAN": 289.55, "HSE06": 289.59, "PBEsol": 289.46}, "shifts": [{"from": "free BuOH's C bonded to 3 H and C", "eV": {"r²SCAN": -0.88, "HSE06": -0.85, "PBEsol": -1.0}, "initial-state_part_in_r²SCAN_eV": 0.44, "final-state_part_in_r²SCAN_eV": -1.32}], "in_r²SCAN": {"bader_charge_without_and_with_the_hole_e": [-0.01, -1.09], "species'_gain_of_bader_electrons_with_the_hole": 0.09, "correction_for_the_hole's_images_already_included_eV": 2.76}}, {"line": "C 1s", "atom": "C4", "which_is": "C in BuOH, bonded to 2 H and 2 C", "atoms_like_it_with_itself": 2, "bond_lengths_ang": {"H": [1.09, 1.1], "C": [1.52, 1.52]}, "height_over_the_clean_face's_outermost_heavy_atom_ang": -0.3, "binding_energy_eV": {"r²SCAN": 289.62, "HSE06": 289.66, "PBEsol": 289.58}, "shifts": [{"from": "free BuOH's C bonded to 2 H and 2 C (the mean of 2 such atoms, at 290.44 eV in r²SCAN, which lie from 290.39 to 290.48)", "eV": {"r²SCAN": -0.82, "HSE06": -0.8, "PBEsol": -0.93}, "initial-state_part_in_r²SCAN_eV": 0.37, "final-state_part_in_r²SCAN_eV": -1.19}], "in_r²SCAN": {"bader_charge_without_and_with_the_hole_e": [0.06, -1.08], "species'_gain_of_bader_electrons_with_the_hole": 0.1, "range_of_the_like_atoms'_initial-state_shifts_from_this_one_eV": [0.0, 0.07], "correction_for_the_hole's_images_already_included_eV": 2.81}}, {"line": "Hf 4f7/2", "atom": "Hf5", "which_is": "surface Hf bonded to 6 O, and to O of the species", "atoms_like_it_with_itself": 1, "bond_lengths_ang": {"O": [2.06, 2.06, 2.09, 2.12, 2.21, 2.35], "species O": [2.26]}, "height_over_the_clean_face's_outermost_heavy_atom_ang": -3.0, "binding_energy_eV": {"r²SCAN": 20.96, "HSE06": 20.96, "PBEsol": 20.58}, "shifts": [{"from": "the substrate's own line", "eV": {"r²SCAN": 0.43, "HSE06": 0.46, "PBEsol": 0.39}, "initial-state_part_in_r²SCAN_eV": 0.29, "final-state_part_in_r²SCAN_eV": 0.14}], "in_r²SCAN": {"bader_charge_without_and_with_the_hole_e": [2.68, 2.83], "correction_for_the_hole's_images_already_included_eV": 2.43}}], "agreement_of_the_functionals": {"shifts_whose_sign_they_agree_on": 6, "shifts_whose_sign_they_disagree_on": 0, "their_mean_span": "0.13 eV, or 11% of the shifts' mean size"}, "clean_face's_top_atoms'_binding_energies_in_r²SCAN_eV": ["O bonded to H and 2 Hf, 2.6 Å deep: 535.39", "O bonded to H and 2 Hf, 1.3 Å deep: 536.52", "Hf bonded to 6 O, 3.3 Å deep: 20.79", "O bonded to H and Hf, 1.5 Å deep: 535.20", "Hf bonded to 7 O, 3.3 Å deep: 20.74", "O bonded to 3 Hf, 3.4 Å deep: 534.43", "O bonded to 4 Hf, 3.5 Å deep: 533.94", "O bonded to 4 Hf, 3.2 Å deep: 534.44"], "structure": {"about": "In Å, with z along the outward normal. The atoms with lines are numbered, and the rest of the species and the slab's nearest atoms follow.", "cell_ang": [[11.045, 0.0, 0.0], [-0.301, 10.819, 0.0], [0.0, 0.0, 24.0]], "atoms": ["O1 0.00 0.00 0.00", "C2 1.08 -0.27 0.90", "C3 1.46 -4.09 0.23", "C4 0.76 -2.78 0.57", "Hf5 -0.24 0.71 -2.13", "C 1.73 -1.61 0.63", "H 2.26 -4.32 0.94", "H 0.77 -4.93 0.24", "H 1.92 -4.01 -0.76", "H 0.24 -2.87 1.54", "H 0.00 -2.57 -0.19", "H 2.49 -1.78 1.41", "H 2.29 -1.56 -0.31", "H 0.67 -0.24 1.92", "H 1.80 0.53 0.79", "H -0.87 -0.35 0.36", "O -2.40 -0.77 0.88", "H -2.62 0.05 1.33", "O -0.81 0.81 -4.11", "O -1.59 1.97 -1.23", "O 1.84 0.82 -1.98", "O -1.80 -0.70 -1.81", "O 0.38 2.74 -2.74", "O 0.67 -1.36 -2.78", "H -2.09 -3.10 0.84", "O 4.17 -0.97 -1.76", "H -1.88 -1.11 -2.75", "O -1.11 -6.22 -0.94", "H -2.46 1.60 -1.03", "O -2.58 -3.27 0.03", "O 1.26 -4.32 -3.37", "O 2.34 -6.32 -2.20", "Hf 2.59 -0.88 -3.01", "H -5.97 -1.82 0.00", "Hf 0.32 -5.89 -2.44", "O -1.03 -4.15 -2.47", "Hf -3.41 -1.43 -0.81", "O 3.36 -2.88 -3.34", "Hf 3.19 -4.97 -3.60", "H -1.28 -7.21 -0.91"]}, "run_times": ["the ground state of a slab in VASP, in PBEsol and then r²SCAN and then HSE06, with its answer to a field (120 atoms): 1,910 s on 16 vCPUs (AMD EPYC).", "a core hole of a slab in VASP, in PBEsol and then r²SCAN and then HSE06, 5 runs (120 atoms): 1,078 to 1,629 s each on 16 vCPUs (AMD EPYC)."]}